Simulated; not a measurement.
{"formula": "FeIrZn", "space_group": "Cmcm", "property": "electric field gradients and quadrupole couplings", "method": {"name": "r²SCAN", "program": "dft", "known_error": "These runs use the DFT code's usual PAW data, as the ground state did."}, "notes": ["The gradients are for atoms at rest. Vzz is the tensor's principal value of largest size. A coupling is the size of eQVzz/h, for the isotope's tabulated quadrupole moment Q (Stone, IAEA, INDC(NDS)-0833, 2021).", "Spin–orbit coupling is left out, which can move the gradients at and beside Ir. In our tests it moved some heavy elements' by next to nothing, and Bi's in Bi₂Se₃ by over half.", "The gradients are those of the magnetic state, whose order, uneven filling of the orbitals or slight distortion can give a site a gradient or an asymmetry that the structure's symmetry forbids. Where it makes a site's atoms differ, the largest is given. An NQR line leaves out the hyperfine field of that order, which would split it.", "The remaining notes are on the crystal's structure and ground state.", "r²SCAN puts the magnetic metals Cr, Fe and Co too low in energy beside many of their compounds, so one that has been made can seem unstable, most of all where that element is among its competing phases.", "r²SCAN can give a metal moments that are too large, or that the real one lacks, and can choose the wrong order."], "caution": "Some of these results are doubtful; see the notes after them.", "structure": {"cell": {"a": 2.802, "b": 13.387, "c": 4.252}, "sites": [["Fe", "4c", 0, 0.0581, 0.25], ["Ir", "4c", 0, 0.3959, 0.25], ["Zn", "4c", 0, 0.7262, 0.25]], "relaxed_in": "r²SCAN", "starting_structure": "a calculated one from the Alexandria database"}, "values": {"sites": {"Fe": {"Vzz_1e21_V_per_m2": 2.7, "asymmetry": 0.98}, "Ir": {"Vzz_1e21_V_per_m2": -8.4, "asymmetry": 0.6, "Vzz_axis": "along a (towards a neighbouring Ir)", "isotope": "191Ir", "quadrupole_coupling_size_MHz": 166, "highest_NQR_line_MHz": 87.7}, "Zn": {"Vzz_1e21_V_per_m2": -5.27, "asymmetry": 0.97, "isotope": "67Zn", "quadrupole_coupling_size_MHz": 15.5, "highest_NQR_line_MHz": 4.13}}}, "ground_state": {"method": "r²SCAN", "program": "dft", "energy_above_hull_meV_per_atom": 61, "magnetic_order": "antiferromagnetic"}, "notes_on_the_results": {"notes": ["By Löwdin's projections in the DFT code, Ir's d orbitals hold 8.27 electrons, and dxy + dx²−y² − (dxz + dyz)/2 − dz² is +0.15, with z along the axis of Vzz. These counts move charge from anions to cations, so they compare only between sites with like neighbours, and to about 0.03 electron. A positive imbalance makes Vzz more positive, but uneven p orbitals, which aren't counted, often outweigh it.", "The gradient at Ir is less sure than the known error says.", "At Fe and Zn, a coarser mesh of k-points may change the gradient by up to a quarter, or by 0.04 × 10²¹ V/m² where it is small.", "Where the asymmetry is near 1, Vzz's sign and axis say little.", "The remaining notes are on the crystal's structure and ground state.", "In its magnetic order, a distortion shifts atoms by up to 0.01 Å, which is averaged out in the structure that is given."]}, "run_times": {"this_property": ["r²SCAN single point with electric field gradients (12 atoms, 1,152 k-points, spin-polarised): 65 s on 16 vCPUs (Intel Xeon).", "r²SCAN single point with electric field gradients on a coarser k-mesh as a check (12 atoms, 576 k-points, spin-polarised): 28 s on 16 vCPUs (Intel Xeon).", "r²SCAN single point (12 atoms, 576 k-points, spin-polarised): 73 s on 16 vCPUs (AMD EPYC).", "Together these used 44 vCPU-minutes."]}}